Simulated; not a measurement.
{"what": "Modifying a surface, as before an etch: added HCl, on Ge(111), with one H on each top Ge atom", "coverage": "3 HCl molecules in the cell, which is 2.4 per nm², or 1/3 for each (1×1) cell of the unreconstructed face", "series": "The coverage changes, through 1, 2, 3, 4 and 6 in the cell.", "method": "Plane-wave PAW DFT in our DFT code, with a smooth cutoff centred on 570 eV, a Γ-centred 3×3 mesh, a dipole correction, and Gaussian smearing of 0.02 eV, extrapolated to zero. Slabs and gases were relaxed in r²SCAN+rVV10. RPBE, rev-vdW-DF2 and HSE06 are single points on the r²SCAN+rVV10 structures and lattice, and of those only rev-vdW-DF2 has dispersion. The cell keeps the untreated lattice, so a modified layer can be strained. Energies have no zero-point, thermal or spin–orbit terms, and none is a barrier. Each slab's energy had a search for lower electronic states, spin-polarised ones included (a lighter one in HSE06). Each gas is the lowest of a few shapes, in each functional's own lowest spin, which needn't be the measured ground state.", "starting_surface": "Ge₅₄H₁₈, over 124.7 Å². The slab was cut from the bulk crystal, with 3 bilayers and an H-capped back. The lowest bilayer and its H are held.", "search": "Basin hopping with short anneals, on the learned potentials PET-MAD-XS and PET-MAD-S (1.6), which have no spin, tried 8,067 structures, with the added atoms on the surface, in its bonds and beneath it. From the lowest, 400 more were tried on another learned potential. The lowest structures on like materials and with other added elements were also tried here, first on a learned potential. The surface's own atoms could move, but none was added or lost. A structure didn't count if a molecule had come off (but for a hydride that hydrogen bonds hold), if two like added atoms had bonded, if one lay among the held atoms, or if it stood over 6 Å above the starting top. DFT calculated 20 of them and relaxed 15, with PET-MAD-S choosing the optimiser's steps. The lowest in this cell needn't be the real surface's form, nor one that it can reach.", "known_errors": "This kind's check against measurements passed for structures, and missed for energies and levels. In r²SCAN+rVV10, 25 bond lengths of adatoms on metals, Si and Ge were off by a mean 1.3% (0.03 Å), and the commonest site was right in all 30 layers, though for I on Ni(100) the lowest structure was a rebuilt one, and not the measured overlayer. It overbound H, O, Cl and I on metals by a mean 12% of the bond to the free atom (0.41 eV in 14 cases, against a mark of 8%), and by 28% in the four with a halogen. On those 14, rev-vdW-DF2 erred by 12% and RPBE by 5%. They take the lowest calculated coverage, which can be below the measured one. In r²SCAN+rVV10, eight changes of a work function, ionisation energy or electron affinity were off by a mean 38% (0.51 eV, against a mark of 25%), and 11 of 12 measured signs were right. The largest error was 87% (2.6 eV), for O on diamond, where the search found a rebuilt layer that the real surface needn't have. No binding energy was checked on a semiconductor. Against nine measured enthalpies of reactions among main-group gases, the bare electronic energies were off by a mean 2% (0.16 eV) in r²SCAN+rVV10, 8% in RPBE, 5% in rev-vdW-DF2 and 2% in HSE06. Against four of tungsten's fluorides, which also lack spin–orbit coupling, r²SCAN+rVV10 overbound by a mean 7% (0.9 eV). Removal energies haven't been checked against measurements, and aren't etch rates. They can jump by several eV between coverages, with how well the hole heals. Of about 1,600 whose remaining atoms another calculation also reached, a fifth were over 10% lower with the rest in its lowest known form. RPBE's removal energies can be far below the others'. In one test each on Si, TiN and HfO₂, relaxing the slabs in RPBE at its own volume raised them by 1, 5 and 19% (up to 0.65 eV), which closed under a fifth of that difference. A second search, twice as hard and from another seed, ended over 0.05 eV a cell above or below the first in 3 of 78 plain overlayers, and in 33 of 76 rebuilt layers. Those 33 differed by a median 3% of the mean reaction energy (0.04 eV), and four by over 10%. On the same structures and one k-point, VASP differed from our DFT code by a mean 0.7% in both 173 reaction energies (0.01 eV) and 100 removal energies (0.03 eV). Lower structures can still have been missed. A rebuilt layer's shift of levels depends on the structure that its search ended in, which all the methods share. In 76 such layers a second search moved it by a mean 22% (0.24 eV) in r²SCAN+rVV10, and by up to 2 eV, with a change of sign. It moved 78 plain overlayers' shifts by a mean 4%, and seven of those by 0.05 to 0.5 eV.", "lowest_structure_in_r²SCAN+rVV10": "Back bonds broken in the cell: 3. Added atoms that lie beneath a neighbour: 0. Atoms other than H, N, O, S and halogens that lie over 1.2 Å from the starting places that they best match: 1 Ge (up to 4.2 Å; 1 lifted by over 1.5 Å, and at most 3.4). Still whole: 0 of the 3 HCl.", "reaction_energies_eV (negative is downhill)": [{"reaction": "HCl(g) → HCl(surface, split or whole)", "mean_from_the_starting_surface": {"r²SCAN+rVV10": -0.26, "RPBE": 0.1, "rev-vdW-DF2": -0.22, "HSE06": -0.05}, "methods_on_its_sign": "they disagree, though the two with dispersion agree", "mean_from_2_to_3_in_the_cell": {"r²SCAN+rVV10": -0.52, "RPBE": -0.15, "rev-vdW-DF2": -0.55, "HSE06": -0.22}}], "taking_off_an_atom": {"about": "The energy to take one atom of the surface into the gas, alone or with ligands from within 5 Å. PET-MAD-S ranked up to 12 unlike atoms that have enough within that reach, mostly with only their own and the nearest others, and DFT relaxed what the easiest of those left behind. That had no further search, so each value is an upper bound on its reaction's energy in this cell. A lone atom was taken from a modified site. Bonds and moves are net changes, since a like atom can drop into the hole. Only these products were tried.", "from_this_surface": [{"leaves_as": "GeH₃(g)", "its_unpaired_electrons_in_r²SCAN+rVV10": 1, "energy_eV": {"r²SCAN+rVV10": 3.1, "RPBE": 2.3, "rev-vdW-DF2": 2.7, "HSE06": 3.11}, "methods_on_the_sign": "they agree", "bonds_cut": {"Ge–Ge": 1}, "its_ligands": "It had 3 of its 3 ligands already.", "atoms_tried": 12, "largest_move_of_the_rest_Å": 0.43, "doubts": ["Some of these results are doubtful; see the notes after them."], "notes_on_the_results": {"doubts": ["It has little or no gap in r²SCAN+rVV10, and the mesh was chosen for a slab with one."]}}, {"leaves_as": "GeCl₂(g)", "its_unpaired_electrons_in_r²SCAN+rVV10": 0, "energy_eV": {"r²SCAN+rVV10": 3.16, "RPBE": 1.43, "rev-vdW-DF2": 2.39, "HSE06": 2.62}, "methods_on_the_sign": "they agree", "bonds_cut": {"Ge–Ge": 2, "Ge–H": 1, "Ge–Cl": 1}, "net_bonds_gained_by_the_rest": {"Ge–H": 1}, "its_ligands": "It had 1 of its 2 ligands, and took 1 from other atoms.", "atoms_tried": 8, "largest_move_of_the_rest_Å": 1.97}], "from_the_starting_surface": [{"leaves_as": "GeH(g)", "its_unpaired_electrons_in_r²SCAN+rVV10": 1, "energy_eV": {"r²SCAN+rVV10": 5.63, "RPBE": 4.2, "rev-vdW-DF2": 4.74, "HSE06": 5.51}, "methods_on_the_sign": "they agree", "bonds_cut": {"Ge–Ge": 3}, "its_ligands": "It had 1 of its 1 ligand already.", "atoms_tried": 2, "largest_move_of_the_rest_Å": 0.19, "doubts": ["Some of these results are doubtful; see the notes after them."], "notes_on_the_results": {"doubts": ["It has little or no gap in r²SCAN+rVV10, and the mesh was chosen for a slab with one."]}}]}, "the_modified_layer": {"about": "All in r²SCAN+rVV10, as means over each group. For the surface's own atoms, two numbers are the values before and after the modification. Bonds are judged by distance. A back bond joins two of the starting surface's atoms, other than H and terminal groups, and counts as broken once it's 25% longer or another atom has gone into it. ICOHP (more negative for a stronger covalent bond, and not a bond energy) and the bond order ICOBI come from our DFT code's own, still provisional projection, and compare only between bonds of the same elements. Bader's charges are left out where their basins are in doubt. Löwdin's depend on the projection, and show only trends.", "added_atoms": [{"atoms": "3 Cl, bonded to 1 Ge", "height_over_those_Å": 2.1, "Bader_charge_e": -0.57, "Löwdin_charge_e": -0.26, "Cl–Ge": {"length_Å": 2.189, "ICOHP_eV": -5.94, "ICOBI": 0.85}}, {"atoms": "3 H, bonded to 1 Ge", "height_over_those_Å": 0.83, "Bader_charge_e": -0.31, "Löwdin_charge_e": -0.03, "H–Ge": {"length_Å": 1.529, "ICOHP_eV": -5.99, "ICOBI": 0.94}}], "lowest_and_highest_added_atom_over_the_starting_top_Å": [-3.31, 1.63], "mean_distance_to_the_nearest_like_added_atom_Å": {"H": 3.35, "Cl": 4.33}, "the_surface's_atoms": [{"atoms": "3 Ge, bonded to 1 Cl of the added atoms", "rise_Å": 0.12, "Bader_charge_e": [0.31, 0.67], "change_of_Löwdin_charge_e": 0.27, "back_bonds_an_atom": {"before": 3.0, "kept": 2.3, "broken": 0.7}, "kept_back_bonds": {"to": "Ge", "length_Å": [2.438, 2.429], "ICOHP_eV": [-5.29, -5.35], "ICOBI": [0.904, 0.882]}}, {"atoms": "1 Ge, bonded to 1 H of the added atoms", "rise_Å": -0.08, "Bader_charge_e": [0.0, 0.29], "change_of_Löwdin_charge_e": 0.06, "back_bonds_an_atom": {"before": 4.0, "kept": 3.0, "broken": 1.0}, "kept_back_bonds": {"to": "Ge", "length_Å": [2.449, 2.436], "ICOHP_eV": [-5.25, -5.32], "ICOBI": [0.889, 0.904]}}, {"atoms": "1 lifted Ge, bonded to 2 H of the added atoms", "rise_Å": 3.39, "Bader_charge_e": [0.0, 1.02], "change_of_Löwdin_charge_e": 0.27, "back_bonds_an_atom": {"before": 4.0, "kept": 1.0, "broken": 3.0}, "kept_back_bonds": {"to": "Ge", "length_Å": [2.438, 2.418], "ICOHP_eV": [-5.28, -5.34], "ICOBI": [0.904, 0.947]}}], "broken_back_bonds_in_the_cell": 3}, "levels_eV": {"about": "The edges are the highest filled and lowest empty levels on the mesh, from the vacuum over the top face. The whole slab's are often states of its untreated back, so the upper half's take only levels with a third or more of their weight above about the starting slab's middle, and can jump by 1 eV or more as a level crosses that share. They are a thin slab's, which may be surface states, and aren't the bulk's ionisation energy or electron affinity.", "edges": {"r²SCAN+rVV10": {"before": {"whole_slab": [-4.54, -3.73], "upper_half": [-4.54, -3.73]}, "after": {"whole_slab": [-5.31, -4.41], "upper_half": [-5.31, -4.41]}}, "HSE06": {"before": {"whole_slab": [-4.7, -3.52], "upper_half": [-4.7, -3.52]}, "after": {"whole_slab": [-5.51, -4.23], "upper_half": [-5.51, -4.23]}}}, "rise_of_the_vacuum_level_over_the_held_atoms'_potential": {"r²SCAN+rVV10": 0.74, "RPBE": 0.71, "rev-vdW-DF2": 0.7, "HSE06": 0.78}}, "other_structures": {"others_that_r²SCAN+rVV10_relaxed_to_within_0.01_to_0.2_eV_a_cell": 4}, "structure": {"about": "Relaxed in r²SCAN+rVV10, in Cartesian Å, and without its 27 deepest atoms.", "cell": [[12.0, 0.0, 0.0], [-6.0, 10.392, 0.0], [0.0, 0.0, 30.0]], "added": ["H 1.33 9.26 14.00", "H 7.59 1.34 13.82", "Cl 6.13 4.26 13.10", "Cl -2.94 9.82 13.09", "Cl 3.84 7.08 12.95", "H 5.89 1.19 9.07"], "others": ["H 3.61 10.27 13.95", "Ge 2.19 10.38 13.43", "H 2.01 3.44 12.42", "H 0.03 6.93 12.40", "H 10.00 3.45 12.39", "H -3.95 6.87 12.39", "H -0.01 0.02 12.38", "H 5.08 0.60 11.33", "H 6.05 2.15 11.09", "Ge -2.22 10.24 11.06", "Ge 2.17 10.28 11.02", "Ge 6.05 3.68 11.01", "Ge 2.01 3.45 10.88", "Ge 0.04 6.91 10.86", "Ge -3.96 6.90 10.86", "Ge -1.98 3.43 10.85", "Ge 0.01 0.00 10.85", "Ge 4.01 6.92 10.77", "H 6.91 0.59 10.53", "Ge 4.00 4.59 10.08", "Ge 6.05 8.08 10.08", "Ge 0.02 4.61 10.07", "Ge 2.00 1.16 10.06", "Ge -1.97 8.04 10.06", "Ge 10.02 1.13 10.06", "Ge 2.01 8.08 10.04", "Ge 8.06 4.62 10.04", "Ge 6.01 8.08 7.63", "Ge 0.01 4.61 7.63", "Ge 4.01 4.62 7.63", "Ge 10.00 1.15 7.62", "Ge 2.00 1.15 7.62", "Ge -2.00 8.08 7.62", "Ge 2.00 8.10 7.60", "Ge 8.01 4.61 7.60", "Ge 5.97 1.17 7.53", "Ge 2.00 5.78 6.80", "Ge 0.00 2.31 6.80", "Ge -1.99 5.77 6.80", "Ge 6.01 5.78 6.80", "Ge -4.00 9.23 6.80", "Ge 4.01 9.24 6.80", "Ge 8.00 2.31 6.79", "Ge 0.00 9.24 6.79", "Ge 3.97 2.33 6.78"]}, "run_times": ["r²SCAN+rVV10 relaxation of the starting surface in our DFT code, with other functionals' single points (72 atoms): 608 s on 16 vCPUs (AMD EPYC).", "r²SCAN+rVV10 relaxations of a gas in our DFT code, with other functionals' single points, 4 runs (2 to 4 atoms): 227 to 582 s each on 8 vCPUs (AMD EPYC).", "relaxations with the treatment undone, on the learned potential PET-MAD-S (1.6): 19 s on 16 vCPUs (Intel Xeon 6975P-C).", "r²SCAN+rVV10 relaxations of the surfaces that products leave behind, in our DFT code, with other functionals' single points, 2 runs (70 to 75 atoms): 3,005 to 4,298 s each on 16 vCPUs (AMD EPYC).", "HSE06 single points in our DFT code, from r²SCAN+rVV10's states (70 atoms): 98 s on one H200.", "a look for atoms to remove, on the learned potential PET-MAD-S (1.6), 2 runs: 20 to 60 s each on 16 vCPUs (AMD EPYC 9755, Intel Xeon).", "basin hopping on the learned potentials PET-MAD-XS and PET-MAD-S (1.6), 2 runs (78 atoms): 709 to 853 s each on 16 vCPUs (AMD EPYC).", "random changes to structures, with no calculation, 2 runs: 4 to 9 s each on 4 vCPUs (AMD EPYC, Intel Xeon).", "relaxations with a learned potential, and not DFT, 5 runs (78 atoms): 1 to 25 s each on one shared H100.", "r²SCAN+rVV10 relaxations of a coverage's candidates in our DFT code, with other functionals' single points (78 atoms): 3,314 s on 16 vCPUs (AMD EPYC).", "HSE06 single points in our DFT code, from r²SCAN+rVV10's states (74 atoms): 120 s on one H100."]}